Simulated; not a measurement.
{"formula": "Sr2Pd6BAs", "space_group": "R-3m", "property": "relaxed structure and formation energy", "method": {"name": "r²SCAN", "program": "dft", "known_error": "On alloys and other crystals with few anions or none in our tests, it missed measured formation enthalpies by 0.05 eV per atom and volumes by 1.5% on average. Its competing phases and elements may have used any of our builds. Put on one zero, their energies agreed within 0.13 meV per atom in nine of ten, but about one magnetic run in fifty ended in another state."}, "notes": ["A learned potential took the relaxation's first steps, and DFT finished it. No distortion of lower symmetry was looked for, except any that an order of spins or orbitals brings, so the crystal may be unstable against one.", "The hull is built from a list of measured and predicted phases of these elements, in the same method. Most of those were relaxed by a learned potential and then loosely by DFT, which in a few left the potential's cell as it was.", "In our tests the cohesive energies of 22 transition metals missed by 0.4 eV per atom on average, and a compound carries its elements' errors in proportion.", "The states at the Fermi level are averaged over about 0.1 eV.", "Our list of phases has no other structure of this formula, so none was compared."], "structure": {"cell": {"a": 5.909, "c": 18.382}, "sites": [["Sr", "6c", 0, 0, 0.222], ["Pd", "18h", 0.1592, 0.8408, 0.6067], ["B", "3a", 0, 0, 0], ["As", "3b", 0, 0, 0.5]], "relaxed_in": "r²SCAN", "before_relaxation": {"source": "a calculated one from the Alexandria database", "space_group": "R-3m", "cell": {"a": 5.981, "c": 18.43}, "sites": [["Sr", "6c", 0, 0, 0.2225], ["Pd", "18h", 0.1593, 0.8407, 0.6065], ["B", "3a", 0, 0, 0], ["As", "3b", 0, 0, 0.5]]}}, "values": {"formation_energy_eV_per_atom": -0.653, "energy_above_hull_meV_per_atom": 32, "cohesive_energy_eV_per_atom": 4.38, "band_gap_eV": 0.0, "states_at_fermi_level_per_eV_per_atom": 0.48, "unenhanced_sommerfeld_coefficient_mJ_per_K2_per_mol_of_atoms": 1.13, "density_g_per_cm3": 8.06, "volume_Å3_per_atom": 18.53, "magnetic_order": "none", "dimensions_of_bonding": 3, "is_polar": false, "nearest_neighbours_Å": {"Pd–B": 2.1, "Pd–As": 2.55, "Sr–Pd": 3.1}, "neighbours": {"Sr": "12 Pd (6 at 3.10, 3 at 3.47 and 3 at 3.55 Å) and 3 As at 3.56 Å", "Pd": "1 B at 2.10 Å, 1 As at 2.55 Å, 6 Pd (2 at 2.82, 2 at 2.83 and 2 at 3.09 Å) and 4 Sr (2 at 3.10, 1 at 3.47 and 1 at 3.55 Å)", "B": "6 Pd at 2.10 Å [BPd₆ octahedron, angles 85 to 95°]", "As": "6 Pd at 2.55 Å and 6 Sr at 3.56 Å"}, "shortest_distances_of_other_pairs_Å": {"Sr–Sr": 3.97, "Sr–B": 3.98}, "lowest_mixture_of_other_formulas": [{"formula": "SrPd4B", "space_group": "Pnma", "share_of_atoms": 0.6, "formation_energy_eV_per_atom": -0.554, "structure_is_from": "the Materials Project"}, {"formula": "SrPd3As", "space_group": "I4_1md", "share_of_atoms": 0.25, "formation_energy_eV_per_atom": -0.761, "structure_is_by_analogy": true}, {"formula": "SrPdAs", "space_group": "I4_1md", "share_of_atoms": 0.15, "formation_energy_eV_per_atom": -1.082, "structure_is_from": "OQMD"}], "energy_above_that_mixture_meV_per_atom": 32}, "notes_on_the_results": {"notes": ["Through its 3 As, Sr shares edges with 3 Sr, and corners with 9 Sr (Sr–As–Sr 112 to 180°). That count leaves out Pd and B.", "The formation energy is relative to fcc Sr (ferromagnetic in r²SCAN, unlike the real metal; the moments lower that metal by about 8 meV per Sr atom), fcc Pd (ferromagnetic in r²SCAN, unlike the real metal; the moments lower that metal by about 10 meV per Pd atom), α-rhombohedral B and black As (not its usual form).", "No lower state came from starting with parallel spins."]}, "run_times": {"relaxation_and_ground_state": ["The learned potential PET-MAD, first guess at the structure, which DFT may not use (10 atoms): 14 s on 4 vCPUs (AMD EPYC).", "r²SCAN single point, 5 runs (10 atoms): from 10 s (196 k-points, light settings) to 25 s (675 k-points) on 4 vCPUs (AMD EPYC), summing to 82 s.", "r²SCAN relaxation (10 atoms, 200 k-points, 5 steps): 10 s on 16 vCPUs (AMD EPYC).", "r²SCAN single point with band energies (10 atoms, 245 k-points, bands at 162 k-points): 13 s on 16 vCPUs (AMD EPYC).", "Together these used 13 vCPU-minutes."]}}